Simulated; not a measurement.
{"formula": "BaHgGa2Cl8", "space_group": "R-3", "property": "band gap", "method": {"name": "HSE06, without phonons or spin–orbit coupling, but for the values that name the coupling", "program": "dft", "known_error": "In our tests on 31 oxides and halides of Zn, Cd, Ga, In, Ge, Sn or Sb, HSE06's gap was nearly always narrower than the measured one, by 0.55 eV on average."}, "notes": ["The change that spin–orbit coupling makes to the gap is from HSE06 made self-consistent with it.", "Coordinates of k are in the reciprocal axes of the conventional cell."], "caution": "The crystal's structure or ground state is in some doubt; see the notes after the results.", "values": {"band_gap_eV": 3.41, "gap_type": "indirect", "valence_top_at": "zone-boundary point k = (0.5, 0, 0.5)", "conduction_bottom_at": "Γ", "least_direct_gap_eV": 3.56, "least_direct_gap_at": "zone-boundary point k = (0, 0.5, 1)", "band_gap_with_spin_orbit_eV": 3.42, "least_direct_gap_with_spin_orbit_eV": 3.58}, "structure": {"cell": {"a": 6.661, "c": 27.586}, "sites": [["Ba", "3a", 0, 0, 0], ["Hg", "3b", 0, 0, 0.5], ["Ga", "6c", 0, 0, 0.2395], ["Cl", "6c", 0, 0, 0.1625], ["Cl", "18f", 0.0059, 0.3924, 0.9382]], "relaxed_in": "r²SCAN+rVV10", "starting_structure": "a calculated one from the Alexandria database"}, "ground_state": {"method": "r²SCAN+rVV10", "program": "dft", "energy_above_hull_meV_per_atom": 74, "band_gap_eV": 2.91, "band_gap_with_spin_orbit_eV": 2.92, "magnetic_order": "none"}, "notes_on_the_results": {"notes": ["The remaining notes are on the crystal's structure and ground state.", "The crystal's relaxation moved far from the starting structure.", "The crystal's strongest bonds, judged by their lengths, formed layers before its relaxation, and now form a three-dimensional network."]}, "run_times": {"this_property": ["HSE06 single point (12 atoms, 32 k-points): 21 s on 16 vCPUs (Intel Xeon).", "HSE06 single point with band energies (12 atoms, 16 k-points, bands at 1 k-point): 14 s on 16 vCPUs (Intel Xeon).", "HSE06+SOC single point with band energies (12 atoms, 16 k-points, bands at 1 k-point): 1.7 min on 16 vCPUs (Intel Xeon).", "Together these used 37 vCPU-minutes."]}}